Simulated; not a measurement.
{"formula": "AmGeO", "space_group": "R-3m", "property": "refractive index and optical absorption", "method": {"name": "r²SCAN by independent particles, moved to HSE06's gap, without excitons, local fields, phonons or spin–orbit coupling", "program": "dft", "known_error": "In our test on PbTe, whose gap spin–orbit coupling nearly closes, this method falsely made it a solar cell of 28% efficiency."}, "notes": ["Spin–orbit coupling, which is left out, splits a partly filled f shell, and may change the gap and this spectrum markedly.", "The onsets share the error of HSE06's gap. We have no test on such magnets, and in our tests on four magnetic dioxides of actinides HSE06 missed the measured gap by 0.3 eV on average.", "Coordinates of k are in the reciprocal axes of the conventional cell.", "The remaining notes are on the crystal's structure and ground state.", "Nearly all the compounds of Am from which the hull is built are copies of like elements' compounds, so a missing competing phase is likelier than usual.", "A partly filled 5f shell has several states in r²SCAN, and a calculation can end in one that is up to 0.1 eV per atom above the lowest, with another gap and another ranking of the magnetic orders. In our tests against measurement, r²SCAN bound trivalent americium too weakly, by about 0.8 eV for each Am atom, and tetravalent by 0.4. So it can make americium divalent where it really isn't.", "The ground state's moments on americium are the spins alone, without the orbital moments that spin–orbit coupling brings. In trivalent americium, the usual kind, the orbital moment cancels the spin, so americium may really have no moment.", "r²SCAN puts the filled 5f levels of americium too high and the empty ones too low, so the real gap may be much wider than r²SCAN's.", "The ground state's two gaps alone don't show whether spin–orbit coupling has inverted the bands.", "With spin–orbit coupling a gap in r²SCAN is usually too narrow, unless the bands are inverted, so it needn't be nearer the real one than the gap without.", "r²SCAN can choose the wrong magnetic order, or give one to a crystal that really has none."], "caution": "Some of these results are doubtful; see the notes after them.", "values": {"refractive_index_at_long_wavelengths": 3.61, "electronic_permittivity": 13.1, "refractive_index_at_589_nm": 3.16, "refractive_index_at_589_nm_by_polarisation": {"across c": 3.03, "along c": 3.5}, "birefringence_at_long_wavelengths": 0.477, "birefringence_at_589_nm": 0.464, "abbe_number": null, "onset_of_direct_absorption_at_1_per_μm_eV": 1.52, "onset_above_band_gap_eV": 0.37, "onset_of_direct_absorption_at_10_per_μm_eV": 1.53, "direct_absorption_at_589_nm_per_μm": 26, "efficiency_of_an_ideal_solar_cell_0.5_μm_thick_by_direct_absorption_percent": 22.0}, "structure": {"cell": {"a": 3.932, "c": 25.279}, "sites": [["Am", "6c", 0, 0, 0.1086], ["Ge", "6c", 0, 0, 0.3522], ["O", "6c", 0, 0, 0.2017]], "relaxed_in": "r²SCAN", "starting_structure": "a guess, made by putting other elements into another crystal's structure, with its cell estimated from like compounds, by learned potentials and a fit to DFT's volumes"}, "ground_state": {"method": "r²SCAN", "program": "dft", "energy_above_hull_meV_per_atom": 0, "magnetic_order": "antiferromagnetic"}, "notes_on_the_results": {"notes": ["Spin–orbit coupling takes much of r²SCAN's gap, so this spectrum, which lacks it, may be far from the real one.", "Every transition is moved up by 1.13 eV, which makes the least direct gap 1.52 eV, as in HSE06. The band gap in HSE06 is 1.14 eV, and without phonons nothing is absorbed between the two.", "The transition across r²SCAN's least direct gap, at the zone-boundary point k = (0.5, 0, 0.5), is weak: its Kane energy 2|p|²/m is 0.13 eV, as a mean over polarisations (0.11 across c and 0.15 along c). No transition at that point up to 3.0 eV higher has a mean Kane energy of 1 eV. But absorption is strong just above that gap, so the transition across the least direct gap doesn't describe the edge.", "Up to 9 eV, the mean ε₂, smoothed by 0.1 eV, has 5 peaks, of which the lowest in energy and the most prominent are 18 at 1.8 eV, 16 at 2.8 eV, 16 at 5.0 eV and 7.7 at 7.0 eV.", "Light of 589 nm lies above the direct gap, so the index there is the real part of a complex one, which we haven't tested and which can change fast with the wavelength. The mean index rises by 0.4780 from 656 to 486 nm, for an Abbe number of 4.5, which doesn't count, since the crystal absorbs at or near those wavelengths.", "Sunlight (AM1.5G) offers 42.7 mA/cm² above the band gap of 1.14 eV, of which a film 500 nm thick on a mirror, with no reflection at its front, absorbs 28.4 by direct transitions. With only the radiative loss of a perfect absorber with that gap, a film's efficiency would be 22.0%. With so indirect a gap a real film also absorbs with a phonon's help, as silicon does, and could be far more efficient. That is as uncertain as the absorption near the edge.", "The shift exceeds the gap that it corrects, so the strength of the absorption near the edge is uncertain. Where that absorption is strong, the index is uncertain too, even at long wavelengths. In a magnet one shift for all transitions is crude, and those within an ion's own shell, which colour many such crystals, are missing. With Am, spin–orbit coupling could lower the edge by anything from almost nothing to about 1.2 eV, and no value from this spectrum is corrected for that. If p, d or f levels of Am form a band edge, spin–orbit coupling mixes them, which can brighten a weak or forbidden transition, though not one that parity forbids. r²SCAN misplaces the f levels of Am, so the transitions from or to them are unreliable."]}, "run_times": {"this_property": ["HSE06 single point with band energies, 2 runs (6 atoms, 64 k-points, bands at 3 k-points, spin-polarised): 66 to 88 s each on 16 vCPUs (Intel Xeon).", "PBEsol+U single point, 2 runs (6 atoms, 25 k-points, spin-polarised): 8 to 9 s each on 4 vCPUs (Intel Xeon).", "PBEsol+U search for the lowest filling of the orbitals (6 atoms, 25 k-points, spin-polarised, light settings): 14 s on 4 vCPUs (Intel Xeon).", "r²SCAN single point with independent-particle optics, 2 runs (6 atoms, 432 k-points, spin-polarised): 2.0 min (1 k-point for the optics, 32 empty bands) and 33 min (47 empty bands, k·p interpolation between the k-points) on 4 vCPUs (Intel Xeon).", "Together these used 3.1 vCPU-hours."]}}